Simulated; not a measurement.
{"formula": "Ca3SnTe4", "space_group": "Cmmm", "property": "spin–orbit splittings at the band edges", "method": {"name": "r²SCAN with spin–orbit coupling", "program": "dft", "known_error": "In our tests on 11 semiconductors with no atom heavier than tellurium, r²SCAN's split-off energies were typically 5% under the measured ones (in Carrier and Wei, arXiv:cond-mat/0403409), while its gaps are usually too narrow, and its spin splittings have had only one test against measurement (Sakano et al., arXiv:1205.3005)."}, "notes": ["The bands, and so the gap, were made self-consistent with spin–orbit coupling, with no atom moved.", "The crystal has an inversion, which with time reversal keeps every level twofold, so no band's spins are split.", "Coordinates of k are in the reciprocal axes of the conventional cell.", "The remaining notes are on the crystal's structure and ground state.", "The gap in r²SCAN+rVV10 is typically 20 to 30% too narrow, by our tests."], "values": {"r²SCAN_gap_without_the_coupling_eV": 1.92, "r²SCAN_gap_with_the_coupling_eV": 1.86, "valence_top_at": "zone-boundary point k = (0.5, 0.5, 0)", "conduction_bottom_at": "Γ", "valence_spin_splitting_meV": 0, "valence_spin_splitting_coefficient_α_eV_Å": 0, "conduction_spin_splitting_meV": 0, "conduction_spin_splitting_coefficient_α_eV_Å": 0}, "structure": {"cell": {"a": 9.014, "b": 12.731, "c": 4.491}, "sites": [["Ca", "2a", 0, 0, 0], ["Ca", "4f", 0.25, 0.25, 0.5], ["Sn", "2b", 0.5, 0, 0], ["Te", "4h", 0.2492, 0, 0.5], ["Te", "4i", 0, 0.2498, 0]], "relaxed_in": "r²SCAN+rVV10", "starting_structure": "a calculated one from the Alexandria database"}, "ground_state": {"method": "r²SCAN+rVV10", "program": "dft", "energy_above_hull_meV_per_atom": 29, "magnetic_order": "none"}, "notes_on_the_results": {"notes": ["Without the coupling, neither edge is a threefold level that lies clear of the other bands, so no split-off energy is given."]}, "run_times": {"this_property": ["r²SCAN single point, 2 runs (8 atoms): 7 s (32 k-points) and 12 s (144 k-points) on 4 vCPUs (AMD EPYC).", "r²SCAN single point with band energies, 2 runs (8 atoms, 32 k-points): 9 s (bands at 14 k-points) and 19 s (bands at 64 k-points) on 4 vCPUs (AMD EPYC).", "r²SCAN+SOC single point with band energies (8 atoms, 32 k-points, with a search for the band edges over many further k-points): 6 s on 16 vCPUs (AMD EPYC).", "Together these used 4.7 vCPU-minutes."]}}